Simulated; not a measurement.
{"material": "amorphous Al₀.₅Hf₀.₅O₁.₂₇N₀.₃₂ on Si", "family": "amorphous insulators on silicon, germanium and other cubic channels", "design": {"channel": "Si", "host": "Hf", "guest": "Al", "share": 0.5, "nitrogen": 0.2}, "what": "one cell of amorphous Al₀.₅Hf₀.₅O₁.₂₇N₀.₃₂", "formula": "Al22Hf22N14O56", "method": "Quenched from the melt with the learned potential PET-MAD, which also gave the vibrations, and relaxed with its cell in r²SCAN (our DFT code). The gap with vibrations is from one snapshot, so its difference from the gap at rest is noisy. A gap is at Γ. It passes over one filled level for every 20 anions, and up to as many empty ones that are spread over fewer than ten atoms. The optical permittivity is from r²SCAN in VASP.", "check_against_measurements": {"summary": "This method failed its check, against internal photoemission from one group on 12 channels and photoemission from seven groups on silicon. Between channels, a change in the insulator's conduction edge over the channel's valence edge was 0.68 eV off (root mean square), where 0.5 was allowed and predicting no change gives 0.70. A change of insulator was 0.69 eV off for electrons, against 0.64, and 0.87 for holes, against 0.92. Without silica, both were about twice as far off as predicting no change. Against internal photoemission, the conduction edges of insulators other than silica lay 0.5 eV too low on silicon, on average, and 0.5 eV too high on germanium. Barriers for holes were 0.7 eV too high on average, and Al₂O₃'s and HfO₂'s on silicon 0.9 to 2.3 eV too high. Nine of the alloy channels weren't compared, SiGe among them. The channel's gap, which the barrier for electrons subtracts, is unchecked, as are the density, the permittivity and the bonds.", "properties": {}}, "caveats": ["By our own rule, a cell is partly crystallised if its cations' strongest Bragg peak is over half a perfect crystal's. Glassy ones have 0.15 to 0.4 of it, and some lie between.", "The hybrid's gaps of these glasses can miss those of real films by about 2 eV either way. Silica's is 9.9 eV against a measured 8.9 (Afanas'ev and Stesmans, 2000)."], "quench_ps": 14.1, "partly_crystallised": false, "density_g_cm3": 6.405, "optical_permittivity_zz": 3.834, "gap_ev": {"r2scan": 4.128, "hse06": 5.019, "dielectric_dependent_pbe0": 5.853, "dielectric_dependent_pbe0_with_vibrations": 5.443}, "cations": {"Al": {"anions_around": 4.182, "median_bond_angstrom": 1.807}, "Hf": {"anions_around": 5.864, "median_bond_angstrom": 2.123}}, "largest_force_left_ev_angstrom": 0.024, "structure_from_learned_potential": {"lattice_angstrom": [[11.332, 0.0, 0.0], [0.0, 11.332, 0.0], [0.0, 0.0, 11.332]], "sites_fractional": [["O", 0.4488, 0.0048, 0.1511], ["O", 0.0665, 0.3784, 0.7015], ["O", 0.0451, 0.9608, 0.8495], ["Al", 0.0742, 0.4689, 0.566], ["O", 0.8104, 0.4339, 0.8493], ["Hf", 0.2892, 0.0995, 0.7955], ["Al", 0.7442, 0.5047, 0.9776], ["O", 0.9965, 0.0611, 0.0615], ["Hf", 0.2498, 0.0956, 0.5046], ["Hf", 0.5503, 0.8906, 0.236], ["O", 0.4198, 0.2194, 0.7738], ["O", 0.4972, 0.4974, 0.7626], ["N", 0.1327, 0.1842, 0.8281], ["N", 0.723, 0.5979, 0.6967], ["O", 0.4787, 0.8729, 0.3948], ["Hf", 0.7381, 0.9976, 0.7393], ["Al", 0.7997, 0.2802, 0.8075], ["Hf", 0.305, 0.8224, 0.6683], ["O", 0.062, 0.6344, 0.1474], ["Hf", 0.7717, 0.7883, 0.0781], ["O", 0.4713, 0.362, 0.016], ["Al", 0.7882, 0.0902, 0.3179], ["Al", 0.151, 0.835, 0.8857], ["Al", 0.9877, 0.4767, 0.3434], ["O", 0.1848, 0.9855, 0.3798], ["N", 0.0441, 0.1795, 0.2585], ["O", 0.3691, 0.4065, 0.3524], ["O", 0.4214, 0.1551, 0.4268], ["Al", 0.996, 0.6296, 0.0084], ["O", 0.6826, 0.9421, 0.1207], ["N", 0.8415, 0.1335, 0.8622], ["O", 0.1179, 0.5315, 0.411], ["Al", 0.3441, 0.2556, 0.3365], ["O", 0.8528, 0.983, 0.6154], ["N", 0.0602, 0.1301, 0.5449], ["O", 0.8022, 0.3176, 0.654], ["Hf", 0.3593, 0.3756, 0.6767], ["O", 0.8025, 0.1495, 0.1721], ["Al", 0.0959, 0.2276, 0.6736], ["N", 0.2742, 0.746, 0.5051], ["O", 0.2537, 0.2334, 0.6359], ["Al", 0.4376, 0.1499, 0.0868], ["N", 0.9737, 0.5975, 0.6125], ["O", 0.0264, 0.7761, 0.9646], ["O", 0.8948, 0.8156, 0.1919], ["Hf", 0.3592, 0.9081, 0.0173], ["Al", 0.5621, 0.1661, 0.7772], ["Al", 0.4421, 0.4744, 0.9118], ["Al", 0.9321, 0.8598, 0.8758], ["N", 0.6138, 0.0863, 0.646], ["O", 0.3969, 0.5691, 0.0354], ["O", 0.6016, 0.5767, 0.9522], ["Hf", 0.224, 0.7313, 0.1573], ["O", 0.0411, 0.8555, 0.5312], ["Al", 0.5048, 0.6818, 0.057], ["Hf", 0.9401, 0.2634, 0.1408], ["O", 0.9183, 0.0052, 0.3598], ["O", 0.4978, 0.7864, 0.9375], ["O", 0.9958, 0.2846, 0.9768], ["Hf", 0.5527, 0.4427, 0.4015], ["O", 0.4672, 0.7459, 0.6749], ["O", 0.2108, 0.2473, 0.4047], ["O", 0.2087, 0.9211, 0.1296], ["O", 0.0395, 0.5329, 0.8942], ["Hf", 0.8908, 0.581, 0.7795], ["Al", 0.9797, 0.7094, 0.2603], ["O", 0.1525, 0.7626, 0.7415], ["O", 0.6224, 0.7275, 0.1574], ["O", 0.61, 0.0611, 0.8829], ["O", 0.9151, 0.7653, 0.7557], ["O", 0.1094, 0.7856, 0.2997], ["Hf", 0.6512, 0.43, 0.6735], ["O", 0.6408, 0.297, 0.8044], ["Al", 0.056, 0.2333, 0.4104], ["O", 0.2494, 0.4794, 0.5823], ["Hf", 0.5273, 0.7489, 0.5009], ["N", 0.9722, 0.3651, 0.4623], ["O", 0.9046, 0.6148, 0.3562], ["Hf", 0.5932, 0.1102, 0.473], ["O", 0.6988, 0.7462, 0.4776], ["O", 0.3018, 0.4242, 0.8393], ["O", 0.6747, 0.8365, 0.7564], ["Hf", 0.3525, 0.4359, 0.1527], ["N", 0.4804, 0.5961, 0.4356], ["Hf", 0.7281, 0.0771, 0.0145], ["O", 0.2472, 0.7535, 0.9849], ["N", 0.734, 0.2077, 0.4208], ["Al", 0.602, 0.3361, 0.1038], ["O", 0.7415, 0.3799, 0.0649], ["Hf", 0.132, 0.3759, 0.903], ["O", 0.9525, 0.4196, 0.2087], ["O", 0.8043, 0.9087, 0.9423], ["O", 0.2115, 0.4007, 0.0594], ["O", 0.5905, 0.1823, 0.0854], ["O", 0.2838, 0.9179, 0.8498], ["Al", 0.8167, 0.3235, 0.4975], ["Al", 0.0053, 0.1124, 0.9096], ["Hf", 0.2919, 0.5744, 0.4288], ["Al", 0.9641, 0.9995, 0.5145], ["O", 0.5103, 0.3651, 0.5692], ["Al", 0.1659, 0.8399, 0.4331], ["O", 0.5544, 0.4183, 0.2259], ["N", 0.8352, 0.6387, 0.9808], ["Hf", 0.0586, 0.0092, 0.2174], ["O", 0.408, 0.7818, 0.1517], ["O", 0.358, 0.0892, 0.9678], ["O", 0.6576, 0.0014, 0.3434], ["Hf", 0.5904, 0.699, 0.7971], ["Al", 0.0275, 0.7496, 0.6466], ["O", 0.3643, 0.2448, 0.1859], ["N", 0.3073, 0.9936, 0.6369], ["Hf", 0.804, 0.6157, 0.5143], ["N", 0.7175, 0.4615, 0.4872], ["O", 0.2901, 0.5896, 0.245]]}, "structure_after_r2scan": {"lattice_angstrom": [[11.429, 0.25, -0.008], [0.25, 11.264, -0.161], [-0.008, -0.161, 11.31]], "sites_fractional": [["O", 0.4439, 0.0066, 0.1521], ["O", 0.0659, 0.3805, 0.6999], ["O", 0.044, 0.9587, 0.852], ["Al", 0.0737, 0.4694, 0.5646], ["O", 0.8194, 0.431, 0.8517], ["Hf", 0.2952, 0.0995, 0.793], ["Al", 0.7499, 0.5053, 0.9785], ["O", 0.9973, 0.0623, 0.0621], ["Hf", 0.2569, 0.0923, 0.5007], ["Hf", 0.5484, 0.8928, 0.2366], ["O", 0.4222, 0.2203, 0.7714], ["O", 0.4932, 0.4959, 0.7653], ["N", 0.1347, 0.1801, 0.825], ["N", 0.7233, 0.5947, 0.6997], ["O", 0.477, 0.8818, 0.3953], ["Hf", 0.741, 0.9933, 0.7401], ["Al", 0.8009, 0.2788, 0.8061], ["Hf", 0.3005, 0.821, 0.6712], ["O", 0.065, 0.6337, 0.1474], ["Hf", 0.7667, 0.7868, 0.0782], ["O", 0.4715, 0.3589, 0.0094], ["Al", 0.7875, 0.088, 0.3182], ["Al", 0.1514, 0.8333, 0.8855], ["Al", 0.9855, 0.4772, 0.3428], ["O", 0.1876, 0.9823, 0.38], ["N", 0.0437, 0.1794, 0.2595], ["O", 0.3694, 0.4047, 0.3543], ["O", 0.4216, 0.1531, 0.4253], ["Al", 0.9984, 0.6314, 0.0094], ["O", 0.6743, 0.9443, 0.118], ["N", 0.8446, 0.1335, 0.865], ["O", 0.1162, 0.5289, 0.4083], ["Al", 0.3421, 0.2548, 0.3361], ["O", 0.8564, 0.9834, 0.6159], ["N", 0.0632, 0.1309, 0.5433], ["O", 0.8025, 0.3165, 0.6523], ["Hf", 0.3591, 0.3724, 0.672], ["O", 0.8038, 0.1471, 0.1747], ["Al", 0.0988, 0.2276, 0.6728], ["N", 0.2796, 0.7468, 0.5027], ["O", 0.2553, 0.2312, 0.6359], ["Al", 0.4411, 0.1488, 0.0856], ["N", 0.9702, 0.6001, 0.6116], ["O", 0.031, 0.7754, 0.9668], ["O", 0.8872, 0.8111, 0.1926], ["Hf", 0.3577, 0.9079, 0.0175], ["Al", 0.566, 0.1707, 0.7773], ["Al", 0.4298, 0.4693, 0.9079], ["Al", 0.9347, 0.8616, 0.8823], ["N", 0.6178, 0.0849, 0.6454], ["O", 0.4011, 0.5692, 0.0344], ["O", 0.6116, 0.5879, 0.9548], ["Hf", 0.2243, 0.7331, 0.1543], ["O", 0.0448, 0.8559, 0.5342], ["Al", 0.507, 0.6805, 0.0575], ["Hf", 0.9381, 0.26, 0.1403], ["O", 0.9208, 0.0062, 0.3613], ["O", 0.4947, 0.7905, 0.9426], ["O", 0.0056, 0.2822, 0.9811], ["Hf", 0.5527, 0.4393, 0.3998], ["O", 0.4642, 0.7458, 0.6774], ["O", 0.2106, 0.2468, 0.4049], ["O", 0.2066, 0.922, 0.1309], ["O", 0.0426, 0.5328, 0.8933], ["Hf", 0.8924, 0.5785, 0.7791], ["Al", 0.9796, 0.7095, 0.2624], ["O", 0.1504, 0.7599, 0.7395], ["O", 0.6219, 0.7287, 0.1605], ["O", 0.6168, 0.0677, 0.8812], ["O", 0.9125, 0.7675, 0.7602], ["O", 0.1052, 0.7901, 0.2983], ["Hf", 0.6489, 0.4297, 0.6722], ["O", 0.6433, 0.3004, 0.8025], ["Al", 0.0576, 0.233, 0.4115], ["O", 0.2464, 0.478, 0.5807], ["Hf", 0.5124, 0.7513, 0.4995], ["N", 0.9697, 0.3682, 0.4613], ["O", 0.9032, 0.6195, 0.3586], ["Hf", 0.5948, 0.1122, 0.4739], ["O", 0.6838, 0.7453, 0.4855], ["O", 0.297, 0.4233, 0.8339], ["O", 0.6712, 0.8369, 0.7617], ["Hf", 0.3556, 0.437, 0.153], ["N", 0.4759, 0.5941, 0.4336], ["Hf", 0.7306, 0.0758, 0.0165], ["O", 0.2503, 0.7529, 0.9823], ["N", 0.731, 0.2087, 0.4225], ["Al", 0.6016, 0.3373, 0.0973], ["O", 0.7398, 0.3787, 0.062], ["Hf", 0.1327, 0.3745, 0.9041], ["O", 0.9484, 0.4191, 0.2076], ["O", 0.8049, 0.9087, 0.947], ["O", 0.218, 0.4043, 0.0551], ["O", 0.5908, 0.182, 0.0905], ["O", 0.2791, 0.9185, 0.8494], ["Al", 0.817, 0.3243, 0.4962], ["Al", 0.0084, 0.1138, 0.9101], ["Hf", 0.2887, 0.5709, 0.4276], ["Al", 0.9668, 0.0026, 0.5163], ["O", 0.5115, 0.361, 0.5656], ["Al", 0.1657, 0.8395, 0.4331], ["O", 0.5492, 0.4203, 0.2212], ["N", 0.8398, 0.6382, 0.9803], ["Hf", 0.0583, 0.0077, 0.2184], ["O", 0.4056, 0.7817, 0.1536], ["O", 0.365, 0.0878, 0.9641], ["O", 0.6607, 0.0, 0.3427], ["Hf", 0.5896, 0.7016, 0.7992], ["Al", 0.0226, 0.7514, 0.6484], ["O", 0.3649, 0.247, 0.1846], ["N", 0.3102, 0.9914, 0.6359], ["Hf", 0.7968, 0.6165, 0.5162], ["N", 0.7141, 0.4629, 0.4868], ["O", 0.2892, 0.5908, 0.2451]]}, "run_times": ["r²SCAN and HSE06 on the channel's crystal in our DFT code (8 atoms): 26 s on 16 vCPUs (Intel Xeon).", "melt, quench and vibrations of the glass with PET-MAD, 6 runs (114 atoms): 3,104 to 4,281 s each on 4 vCPUs (AMD EPYC).", "r²SCAN relaxation of the glass in our DFT code, 6 runs (114 atoms): 205 to 747 s each on 16 vCPUs (Intel Xeon).", "levels of the glass in our DFT code, once with HSE06 and twice with dielectric-dependent PBE0, 6 runs (114 atoms): 409 to 640 s each on 16 vCPUs (AMD EPYC).", "melt and quench of the insulator on the channel with PET-MAD, 10 runs (227 atoms): 596 to 2,962 s each on 16 vCPUs (AMD EPYC, Intel Xeon).", "r²SCAN relaxation of the stack in our DFT code, 10 runs (227 atoms): 126 to 429 s each on 16 vCPUs (AMD EPYC, Intel Xeon)."]}